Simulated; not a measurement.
{"formula": "K2UO2Se2", "space_group": "C2/m", "property": "band gap", "method": {"name": "HSE06, without phonons or spin–orbit coupling, but for the values that name the coupling", "program": "dft", "known_error": "In our three tests on gaps that end in an empty f level, HSE06 without spin–orbit coupling lay 0 to 1.1 eV above the measured optical gap."}, "notes": ["HSE06's band edges were sought on its k-mesh, at points where the ground state's bands lie at or near their edges, and where its own levels pointed to a narrower gap. So a place that symmetry doesn't fix is usually taken from those bands, and is only rough.", "The change that spin–orbit coupling makes to the gap is from HSE06 made self-consistent with it.", "Coordinates of k are in the reciprocal axes of the conventional cell."], "structure": {"cell": {"a": 12.731, "b": 4.216, "c": 7.569, "beta": 120.9}, "sites": [["K", "4i", 0.1837, 0, 0.7121], ["U", "2a", 0, 0, 0], ["O", "4i", 0.1603, 0, 0.0703], ["Se", "4i", 0.4531, 0, 0.7154]], "relaxed_in": "r²SCAN", "starting_structure": "a guess, made by putting other elements into another crystal's structure, and relaxing or resizing it with learned potentials"}, "values": {"band_gap_eV": 2.24, "gap_type": "indirect", "valence_top_at": "zone-boundary point k = (0, 0, 0.5)", "conduction_bottom_at": "zone-boundary point k = (0.5, 0.5, −0.5)", "least_direct_gap_eV": 2.31, "least_direct_gap_at": "near k = (0.33, 0.47, −0.06)", "band_gap_with_spin_orbit_eV": 1.92, "least_direct_gap_with_spin_orbit_eV": 1.96}, "ground_state": {"method": "r²SCAN", "program": "dft", "energy_above_hull_meV_per_atom": 0, "band_gap_eV": 1.37, "band_gap_with_spin_orbit_eV": 1.06, "magnetic_order": "none"}, "run_times": {"this_property": ["HSE06 single point with band energies, 3 runs (7 atoms): from 54 s (30 k-points, bands at 4 k-points) to 4.1 min (108 k-points, bands at 8 k-points) on 16 vCPUs (Intel Xeon), summing to 6.5 min.", "HSE06+SOC single point with band energies (7 atoms, 30 k-points, bands at 4 k-points): 5.5 min on 16 vCPUs (AMD EPYC).", "Together these used 3.2 vCPU-hours."]}}